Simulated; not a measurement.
{"material": "amorphous B₂Si₂O₇ on 4H-SiC", "family": "amorphous insulators on GaN and silicon carbide", "design": {"channel": "4H-SiC", "host": "B", "guest": "Si", "share": 0.5, "nitrogen": 0}, "what": "one periodic stack of amorphous B₂Si₂O₇ and 4H-SiC(0001), with two interfaces", "formula": "B20C120H24O82Si140", "method": "Quenched from the melt with the learned potential PET-MAD, and partly relaxed in r²SCAN with the channel's inner planes held. The barriers use this stack's line-up, HSE06 edges for the channel, and dielectric-dependent PBE0 edges for the vibrating glass. The channel is two mirrored halves, whose backs are capped with hydrogen and face each other across a gap.", "check_against_measurements": {"summary": "Barriers for holes were compared with 18 photoemission values from three groups, mostly of simple oxides on GaN. A change of insulator within one group's values was 0.63 eV off, against 1.03 eV for predicting no change, but among the metal oxides alone it was hardly better than predicting no change. Barriers for electrons failed the same check (1.6 eV off, no better than no change), and oxynitrides, the interface's own dipole and the other properties are unchecked.", "properties": {"barrier for holes": {"bar": "missed, with an error in a change of 0.63 eV, where 0.5 was allowed and predicting no change gives 1.03", "least_change_taken_as_resolved": "0.65 eV"}}, "failed": {"barrier for electrons": "an error in a change of 1.63 eV, against a bar of 0.50 and 1.60 for predicting no change"}}, "known_limit": "Against 12 measured cases on GaN and SiC, ten of this method's conduction edges were within about 0.8 eV, as often high as low. MgO's was about 3 eV too low, and that of an oxide of Al and Ti 1.5 eV too high. So a change in the barrier for electrons between insulators was no better than predicting none.", "caveats": ["By our own rule, a cell is partly crystallised if its cations' strongest Bragg peak is over half a perfect crystal's. Glassy ones have 0.15 to 0.4 of it, and some lie between.", "The hybrid's gaps of these glasses can miss those of real films by about 2 eV either way. Silica's is 9.9 eV against a measured 8.9 (Afanas'ev and Stesmans, 2000), and MgO's barriers on GaN are 2.3 eV for holes and 0.1 for electrons, against a measured 1.2 and 2.8 (Supardan and colleagues, 2019)."], "against_photoemission": "This very pair wasn't compared. In the check's SiO₂ on 4H-SiC, the insulator's conduction edge over the channel's valence edge is 0.13 eV above one group's measured value, and the barrier for holes is 0.88 eV above one group's measured value. This design may miss by another amount.", "quench_ps": 13.8, "partly_crystallised": false, "strongest_bragg_peak_of_the_cations": 0.278, "barriers_ev": {"electrons": 4.633, "holes": 2.656}, "r2scan_gap_at_one_k_point_ev": 0.941, "largest_force_left_ev_angstrom": 0.088, "structure_from_learned_potential": {"lattice_angstrom": [[9.228, 5.328, 0.0], [-9.228, 5.328, 0.0], [0.0, 0.0, 45.677]], "sites_fractional": [["Si", 0.9963, 0.5022, 0.6003], ["Si", 0.1666, 0.8445, 0.6017], ["Si", 0.9987, 0.006, 0.599], ["Si", 0.167, 0.3379, 0.5992], ["Si", 0.3332, 0.6746, 0.5995], ["Si", 0.3376, 0.1701, 0.6004], ["Si", 0.4916, 0.5006, 0.6013], ["Si", 0.6667, 0.8355, 0.5917], ["Si", 0.5009, 0.9999, 0.5994], ["Si", 0.6676, 0.3326, 0.599], ["Si", 0.8394, 0.6694, 0.5998], ["Si", 0.8336, 0.1664, 0.5995], ["C", 0.1645, 0.6727, 0.5875], ["C", 0.3354, 0.0029, 0.5864], ["C", 0.1691, 0.1701, 0.5864], ["C", 0.3321, 0.5064, 0.5859], ["C", 0.5004, 0.8351, 0.5845], ["C", 0.5011, 0.3386, 0.5868], ["C", 0.6661, 0.6663, 0.5884], ["C", 0.8323, 0.0016, 0.5842], ["C", 0.6668, 0.1652, 0.5859], ["C", 0.832, 0.5013, 0.5853], ["C", 0.0004, 0.8393, 0.5862], ["C", 0.9987, 0.3355, 0.5866], ["Si", 0.1658, 0.6677, 0.5454], ["Si", 0.3333, 0.0005, 0.545], ["Si", 0.1676, 0.1672, 0.5449], ["Si", 0.3328, 0.5008, 0.5447], ["Si", 0.4996, 0.8337, 0.5433], ["Si", 0.4997, 0.3342, 0.5451], ["Si", 0.6663, 0.6653, 0.5446], ["Si", 0.8335, 0.0007, 0.5433], ["Si", 0.6666, 0.1664, 0.5447], ["Si", 0.8334, 0.5001, 0.5445], ["Si", 0.0009, 0.8344, 0.5449], ["Si", 0.9997, 0.3342, 0.545], ["C", 0.1667, 0.5, 0.5312], ["C", 0.3333, 0.8333, 0.5312], ["C", 0.1667, 1.0, 0.5312], ["C", 0.3333, 0.3333, 0.5312], ["C", 0.5, 0.6667, 0.5312], ["C", 0.5, 0.1667, 0.5312], ["C", 0.6667, 0.5, 0.5312], ["C", 0.8333, 0.8333, 0.5312], ["C", 0.6667, 1.0, 0.5312], ["C", 0.8333, 0.3333, 0.5312], ["C", 0.0, 0.6667, 0.5312], ["C", 0.0, 0.1667, 0.5312], ["Si", 0.1667, 0.5, 0.4897], ["Si", 0.3333, 0.8333, 0.4897], ["Si", 0.1667, 1.0, 0.4897], ["Si", 0.3333, 0.3333, 0.4897], ["Si", 0.5, 0.6667, 0.4897], ["Si", 0.5, 0.1667, 0.4897], ["Si", 0.6667, 0.5, 0.4897], ["Si", 0.8333, 0.8333, 0.4897], ["Si", 0.6667, 1.0, 0.4897], ["Si", 0.8333, 0.3333, 0.4897], ["Si", 0.0, 0.6667, 0.4897], ["Si", 0.0, 0.1667, 0.4897], ["C", 0.1667, 0.6667, 0.4759], ["C", 0.3333, 0.0, 0.4759], ["C", 0.1667, 0.1667, 0.4759], ["C", 0.3333, 0.5, 0.4759], ["C", 0.5, 0.8333, 0.4759], ["C", 0.5, 0.3333, 0.4759], ["C", 0.6667, 0.6667, 0.4759], ["C", 0.8333, 0.0, 0.4759], ["C", 0.6667, 0.1667, 0.4759], ["C", 0.8333, 0.5, 0.4759], ["C", 0.0, 0.8333, 0.4759], ["C", 0.0, 0.3333, 0.4759], ["Si", 0.1667, 0.6667, 0.4346], ["Si", 0.3333, 0.0, 0.4346], ["Si", 0.1667, 0.1667, 0.4346], ["Si", 0.3333, 0.5, 0.4346], ["Si", 0.5, 0.8333, 0.4346], ["Si", 0.5, 0.3333, 0.4346], ["Si", 0.6667, 0.6667, 0.4346], ["Si", 0.8333, 0.0, 0.4346], ["Si", 0.6667, 0.1667, 0.4346], ["Si", 0.8333, 0.5, 0.4346], ["Si", 0.0, 0.8333, 0.4346], ["Si", 0.0, 0.3333, 0.4346], ["C", 1.0, 0.5, 0.4209], ["C", 0.1667, 0.8333, 0.4209], ["C", 0.0, 0.0, 0.4209], ["C", 0.1667, 0.3333, 0.4209], ["C", 0.3333, 0.6667, 0.4209], ["C", 0.3333, 0.1667, 0.4209], ["C", 0.5, 0.5, 0.4209], ["C", 0.6667, 0.8333, 0.4209], ["C", 0.5, 1.0, 0.4209], ["C", 0.6667, 0.3333, 0.4209], ["C", 0.8333, 0.6667, 0.4209], ["C", 0.8333, 0.1667, 0.4209], ["Si", 1.0, 0.5, 0.3795], ["Si", 0.1667, 0.8333, 0.3795], ["Si", 0.0, 0.0, 0.3795], ["Si", 0.1667, 0.3333, 0.3795], ["Si", 0.3333, 0.6667, 0.3795], ["Si", 0.3333, 0.1667, 0.3795], ["Si", 0.5, 0.5, 0.3795], ["Si", 0.6667, 0.8333, 0.3795], ["Si", 0.5, 1.0, 0.3795], ["Si", 0.6667, 0.3333, 0.3795], ["Si", 0.8333, 0.6667, 0.3795], ["Si", 0.8333, 0.1667, 0.3795], ["C", 0.1667, 0.6667, 0.3657], ["C", 0.3333, 0.0, 0.3657], ["C", 0.1667, 0.1667, 0.3657], ["C", 0.3333, 0.5, 0.3657], ["C", 0.5, 0.8333, 0.3657], ["C", 0.5, 0.3333, 0.3657], ["C", 0.6667, 0.6667, 0.3657], ["C", 0.8333, 0.0, 0.3657], ["C", 0.6667, 0.1667, 0.3657], ["C", 0.8333, 0.5, 0.3657], ["C", 0.0, 0.8333, 0.3657], ["C", 0.0, 0.3333, 0.3657], ["H", 0.1667, 0.6667, 0.3422], ["H", 0.3333, 0.0, 0.3422], ["H", 0.1667, 0.1667, 0.3422], ["H", 0.3333, 0.5, 0.3422], ["H", 0.5, 0.8333, 0.3422], ["H", 0.5, 0.3333, 0.3422], ["H", 0.6667, 0.6667, 0.3422], ["H", 0.8333, 0.0, 0.3422], ["H", 0.6667, 0.1667, 0.3422], ["H", 0.8333, 0.5, 0.3422], ["H", 0.0, 0.8333, 0.3422], ["H", 0.0, 0.3333, 0.3422], ["Si", 0.9932, 0.4987, 0.9987], ["Si", 0.1731, 0.838, 0.9995], ["Si", 0.9969, 0.9989, 0.9997], ["Si", 0.1741, 0.333, 0.9987], ["Si", 0.3298, 0.6646, 0.9993], ["Si", 0.3345, 0.164, 0.003], ["Si", 0.5002, 0.5056, 0.0019], ["Si", 0.6693, 0.8353, 1.0], ["Si", 0.496, 0.9964, 0.001], ["Si", 0.6548, 0.3288, 0.9995], ["Si", 0.835, 0.6609, 0.9984], ["Si", 0.8327, 0.1642, 0.9995], ["C", 0.1632, 0.6655, 0.0125], ["C", 0.3337, 0.9987, 0.016], ["C", 0.1653, 0.1638, 0.0134], ["C", 0.3315, 0.5011, 0.0144], ["C", 0.4989, 0.8301, 0.0132], ["C", 0.4969, 0.3355, 0.0152], ["C", 0.6716, 0.6691, 0.013], ["C", 0.8331, 0.0004, 0.0149], ["C", 0.665, 0.166, 0.0125], ["C", 0.8266, 0.4934, 0.0136], ["C", 0.0009, 0.8319, 0.0118], ["C", 0.0028, 0.3339, 0.0111], ["Si", 0.1659, 0.6664, 0.0546], ["Si", 0.3331, 0.9994, 0.0562], ["Si", 0.1659, 0.1662, 0.0551], ["Si", 0.3325, 0.5002, 0.0554], ["Si", 0.4998, 0.8325, 0.0549], ["Si", 0.5, 0.3341, 0.0559], ["Si", 0.6683, 0.6675, 0.0549], ["Si", 0.8333, 0.0001, 0.0555], ["Si", 0.6667, 0.1669, 0.0547], ["Si", 0.8317, 0.4986, 0.0549], ["Si", 0.0001, 0.8329, 0.0544], ["Si", 0.0008, 0.3337, 0.0541], ["C", 0.1667, 0.5, 0.0688], ["C", 0.3333, 0.8333, 0.0688], ["C", 0.1667, 1.0, 0.0688], ["C", 0.3333, 0.3333, 0.0688], ["C", 0.5, 0.6667, 0.0688], ["C", 0.5, 0.1667, 0.0688], ["C", 0.6667, 0.5, 0.0688], ["C", 0.8333, 0.8333, 0.0688], ["C", 0.6667, 1.0, 0.0688], ["C", 0.8333, 0.3333, 0.0688], ["C", 0.0, 0.6667, 0.0688], ["C", 0.0, 0.1667, 0.0688], ["Si", 0.1667, 0.5, 0.1102], ["Si", 0.3333, 0.8333, 0.1102], ["Si", 0.1667, 1.0, 0.1102], ["Si", 0.3333, 0.3333, 0.1102], ["Si", 0.5, 0.6667, 0.1102], ["Si", 0.5, 0.1667, 0.1102], ["Si", 0.6667, 0.5, 0.1102], ["Si", 0.8333, 0.8333, 0.1102], ["Si", 0.6667, 1.0, 0.1102], ["Si", 0.8333, 0.3333, 0.1102], ["Si", 0.0, 0.6667, 0.1102], ["Si", 0.0, 0.1667, 0.1102], ["C", 0.1667, 0.6667, 0.1241], ["C", 0.3333, 0.0, 0.1241], ["C", 0.1667, 0.1667, 0.1241], ["C", 0.3333, 0.5, 0.1241], ["C", 0.5, 0.8333, 0.1241], ["C", 0.5, 0.3333, 0.1241], ["C", 0.6667, 0.6667, 0.1241], ["C", 0.8333, 0.0, 0.1241], ["C", 0.6667, 0.1667, 0.1241], ["C", 0.8333, 0.5, 0.1241], ["C", 0.0, 0.8333, 0.1241], ["C", 0.0, 0.3333, 0.1241], ["Si", 0.1667, 0.6667, 0.1654], ["Si", 0.3333, 0.0, 0.1654], ["Si", 0.1667, 0.1667, 0.1654], ["Si", 0.3333, 0.5, 0.1654], ["Si", 0.5, 0.8333, 0.1654], ["Si", 0.5, 0.3333, 0.1654], ["Si", 0.6667, 0.6667, 0.1654], ["Si", 0.8333, 0.0, 0.1654], ["Si", 0.6667, 0.1667, 0.1654], ["Si", 0.8333, 0.5, 0.1654], ["Si", 0.0, 0.8333, 0.1654], ["Si", 0.0, 0.3333, 0.1654], ["C", 1.0, 0.5, 0.179], ["C", 0.1667, 0.8333, 0.179], ["C", 0.0, 0.0, 0.179], ["C", 0.1667, 0.3333, 0.179], ["C", 0.3333, 0.6667, 0.179], ["C", 0.3333, 0.1667, 0.179], ["C", 0.5, 0.5, 0.179], ["C", 0.6667, 0.8333, 0.179], ["C", 0.5, 1.0, 0.179], ["C", 0.6667, 0.3333, 0.179], ["C", 0.8333, 0.6667, 0.179], ["C", 0.8333, 0.1667, 0.179], ["Si", 1.0, 0.5, 0.2205], ["Si", 0.1667, 0.8333, 0.2205], ["Si", 0.0, 0.0, 0.2205], ["Si", 0.1667, 0.3333, 0.2205], ["Si", 0.3333, 0.6667, 0.2205], ["Si", 0.3333, 0.1667, 0.2205], ["Si", 0.5, 0.5, 0.2205], ["Si", 0.6667, 0.8333, 0.2205], ["Si", 0.5, 1.0, 0.2205], ["Si", 0.6667, 0.3333, 0.2205], ["Si", 0.8333, 0.6667, 0.2205], ["Si", 0.8333, 0.1667, 0.2205], ["C", 0.1667, 0.6667, 0.2343], ["C", 0.3333, 0.0, 0.2343], ["C", 0.1667, 0.1667, 0.2343], ["C", 0.3333, 0.5, 0.2343], ["C", 0.5, 0.8333, 0.2343], ["C", 0.5, 0.3333, 0.2343], ["C", 0.6667, 0.6667, 0.2343], ["C", 0.8333, 0.0, 0.2343], ["C", 0.6667, 0.1667, 0.2343], ["C", 0.8333, 0.5, 0.2343], ["C", 0.0, 0.8333, 0.2343], ["C", 0.0, 0.3333, 0.2343], ["H", 0.1667, 0.6667, 0.2577], ["H", 0.3333, 0.0, 0.2577], ["H", 0.1667, 0.1667, 0.2577], ["H", 0.3333, 0.5, 0.2577], ["H", 0.5, 0.8333, 0.2577], ["H", 0.5, 0.3333, 0.2577], ["H", 0.6667, 0.6667, 0.2577], ["H", 0.8333, 0.0, 0.2577], ["H", 0.6667, 0.1667, 0.2577], ["H", 0.8333, 0.5, 0.2577], ["H", 0.0, 0.8333, 0.2577], ["H", 0.0, 0.3333, 0.2577], ["O", 0.8612, 0.6709, 0.6348], ["O", 0.2884, 0.5168, 0.6805], ["O", 0.3376, 0.513, 0.9196], ["O", 0.9085, 0.1226, 0.7827], ["O", 0.8296, 0.1419, 0.9638], ["O", 0.7471, 0.7991, 0.708], ["B", 0.9047, 0.0763, 0.6496], ["O", 0.2377, 0.7278, 0.7812], ["O", 0.357, 0.9741, 0.9216], ["O", 0.9766, 0.0017, 0.9639], ["B", 0.019, 0.844, 0.8766], ["O", 0.4178, 0.3527, 0.8697], ["Si", 0.6816, 0.3552, 0.7879], ["O", 0.0491, 0.7587, 0.8948], ["O", 0.3616, 0.5654, 0.7804], ["B", 0.4858, 0.9147, 0.7011], ["B", 0.4126, 0.8408, 0.6499], ["O", 0.8425, 0.145, 0.6345], ["B", 0.2359, 0.496, 0.8489], ["Si", 0.3162, 0.6603, 0.8004], ["Si", 0.9599, 0.2738, 0.8647], ["O", 0.2523, 0.9869, 0.6912], ["O", 0.4776, 0.0137, 0.8246], ["O", 0.973, 0.0277, 0.7304], ["O", 0.9078, 0.2614, 0.8312], ["O", 0.9787, 0.5051, 0.6356], ["O", 0.1769, 0.3488, 0.6344], ["O", 0.2335, 0.4866, 0.7309], ["O", 0.5365, 0.2901, 0.7687], ["B", 0.8946, 0.5316, 0.7497], ["O", 0.2772, 0.809, 0.8763], ["O", 0.9668, 0.5001, 0.9631], ["O", 0.3563, 0.1727, 0.6354], ["O", 0.5394, 0.0193, 0.8748], ["O", 0.211, 0.3362, 0.9633], ["O", 0.6561, 0.4057, 0.8199], ["Si", 0.419, 0.9067, 0.897], ["B", 0.9134, 0.0126, 0.8922], ["B", 0.4483, 0.3028, 0.7487], ["O", 0.4568, 0.9907, 0.7215], ["O", 0.2087, 0.8644, 0.964], ["O", 0.9899, 0.8879, 0.6802], ["B", 0.9876, 0.7923, 0.8219], ["O", 0.472, 0.9857, 0.9656], ["Si", 0.7865, 0.4123, 0.8906], ["O", 0.8641, 0.3159, 0.8859], ["O", 0.0659, 0.8278, 0.7968], ["O", 0.6893, 0.8556, 0.9642], ["B", 0.4744, 0.2698, 0.9529], ["Si", 0.3189, 0.6509, 0.9279], ["O", 0.7759, 0.4879, 0.6758], ["B", 0.6403, 0.8243, 0.7233], ["Si", 0.3943, 0.5481, 0.7464], ["Si", 0.678, 0.3161, 0.6692], ["O", 0.4209, 0.1458, 0.8575], ["O", 0.6019, 0.9009, 0.7012], ["B", 0.8807, 0.5449, 0.9486], ["O", 0.4562, 0.7956, 0.9141], ["B", 0.3931, 0.2303, 0.6634], ["O", 0.0171, 0.6619, 0.7472], ["O", 0.0529, 0.8583, 0.8476], ["B", 0.4798, 0.0609, 0.852], ["Si", 0.8106, 0.1559, 0.8052], ["O", 0.6128, 0.3186, 0.9636], ["B", 0.5436, 0.9315, 0.8188], ["Si", 0.3249, 0.0236, 0.7241], ["Si", 0.7362, 0.552, 0.8398], ["Si", 0.1228, 0.866, 0.6722], ["Si", 0.8989, 0.9379, 0.7002], ["O", 0.7322, 0.2355, 0.7895], ["O", 0.4635, 0.7886, 0.8144], ["O", 0.9793, 0.0223, 0.6336], ["O", 0.379, 0.5424, 0.8538], ["O", 0.3519, 0.7101, 0.6345], ["O", 0.168, 0.876, 0.6367], ["O", 0.6118, 0.3155, 0.8877], ["O", 0.0559, 0.6929, 0.6773], ["O", 0.0432, 0.4001, 0.6954], ["O", 0.2035, 0.5556, 0.8256], ["B", 0.1606, 0.7327, 0.8947], ["O", 0.9527, 0.91, 0.8898], ["O", 0.854, 0.4306, 0.7283], ["O", 0.8314, 0.4963, 0.9214], ["O", 0.5109, 0.6911, 0.731], ["O", 0.843, 0.6375, 0.9628], ["O", 0.675, 0.312, 0.6334], ["O", 0.1708, 0.6405, 0.9149], ["O", 0.8627, 0.1933, 0.7327], ["O", 0.7041, 0.9165, 0.7493], ["O", 0.3551, 0.1628, 0.9675], ["O", 0.1292, 0.3973, 0.8665], ["Si", 0.919, 0.5883, 0.6573], ["O", 0.4332, 0.3269, 0.9303], ["B", 0.4692, 0.4907, 0.8601], ["O", 0.9504, 0.1205, 0.8726], ["Si", 0.3129, 0.4195, 0.6575], ["O", 0.3677, 0.1881, 0.7308], ["O", 0.7596, 0.2445, 0.6852], ["O", 0.3191, 0.2915, 0.675], ["O", 0.8105, 0.5039, 0.7739], ["O", 0.4937, 0.52, 0.9666], ["Si", 0.8605, 0.0592, 0.7496], ["B", 0.1867, 0.4683, 0.7031], ["B", 0.3439, 0.9454, 0.9511], ["O", 0.2151, 0.9246, 0.7492], ["O", 0.8343, 0.5294, 0.8641], ["O", 0.6897, 0.9988, 0.8175], ["O", 0.4632, 0.498, 0.6368], ["O", 0.4412, 0.4252, 0.7454], ["O", 0.8301, 0.0047, 0.9159], ["B", 0.486, 0.2734, 0.8725], ["O", 0.3859, 0.844, 0.6781], ["O", 0.3211, 0.6604, 0.9635], ["Si", 0.1318, 0.784, 0.7695], ["O", 0.8889, 0.0578, 0.6783], ["Si", 0.8312, 0.999, 0.9506], ["Si", 0.8837, 0.3163, 0.711], ["Si", 0.362, 0.4192, 0.9441], ["O", 0.495, 0.9709, 0.6345], ["O", 0.6136, 0.5793, 0.8542], ["O", 0.5102, 0.2419, 0.6777], ["O", 0.843, 0.6924, 0.8208]]}, "structure_after_r2scan": {"lattice_angstrom": [[9.228, 5.328, 0.0], [-9.228, 5.328, 0.0], [0.0, 0.0, 45.677]], "sites_fractional": [["Si", 0.9974, 0.5012, 0.6011], ["Si", 0.1672, 0.8412, 0.6017], ["Si", 0.9991, 0.0038, 0.5993], ["Si", 0.1688, 0.3353, 0.6], ["Si", 0.3338, 0.6704, 0.5992], ["Si", 0.3393, 0.1669, 0.6009], ["Si", 0.4933, 0.4981, 0.6014], ["Si", 0.6671, 0.8338, 0.5918], ["Si", 0.5006, 0.9968, 0.5997], ["Si", 0.6693, 0.3307, 0.5998], ["Si", 0.8392, 0.6674, 0.6004], ["Si", 0.8332, 0.1644, 0.5999], ["C", 0.1653, 0.67, 0.5876], ["C", 0.3354, 0.0002, 0.5864], ["C", 0.1703, 0.1679, 0.5869], ["C", 0.3329, 0.503, 0.5859], ["C", 0.5006, 0.8327, 0.5843], ["C", 0.5026, 0.3362, 0.5871], ["C", 0.6668, 0.6646, 0.5884], ["C", 0.833, 0.0002, 0.5842], ["C", 0.6666, 0.1633, 0.5862], ["C", 0.8327, 0.4997, 0.5857], ["C", 0.0004, 0.8369, 0.5866], ["C", 0.0001, 0.3342, 0.5874], ["Si", 0.1657, 0.6671, 0.5456], ["Si", 0.3334, 0.0001, 0.5452], ["Si", 0.1679, 0.1666, 0.5453], ["Si", 0.3327, 0.5001, 0.5449], ["Si", 0.4997, 0.8334, 0.5434], ["Si", 0.5, 0.3337, 0.5455], ["Si", 0.6665, 0.6652, 0.5446], ["Si", 0.8334, 0.0005, 0.5434], ["Si", 0.6665, 0.166, 0.545], ["Si", 0.8336, 0.4999, 0.5449], ["Si", 0.0009, 0.834, 0.5452], ["Si", 0.9999, 0.3341, 0.5455], ["C", 0.1667, 0.5, 0.5312], ["C", 0.3333, 0.8333, 0.5312], ["C", 0.1667, 1.0, 0.5312], ["C", 0.3333, 0.3333, 0.5312], ["C", 0.5, 0.6667, 0.5312], ["C", 0.5, 0.1667, 0.5312], ["C", 0.6667, 0.5, 0.5312], ["C", 0.8333, 0.8333, 0.5312], ["C", 0.6667, 1.0, 0.5312], ["C", 0.8333, 0.3333, 0.5312], ["C", 0.0, 0.6667, 0.5312], ["C", 0.0, 0.1667, 0.5312], ["Si", 0.1667, 0.5, 0.4897], ["Si", 0.3333, 0.8333, 0.4897], ["Si", 0.1667, 1.0, 0.4897], ["Si", 0.3333, 0.3333, 0.4897], ["Si", 0.5, 0.6667, 0.4897], ["Si", 0.5, 0.1667, 0.4897], ["Si", 0.6667, 0.5, 0.4897], ["Si", 0.8333, 0.8333, 0.4897], ["Si", 0.6667, 1.0, 0.4897], ["Si", 0.8333, 0.3333, 0.4897], ["Si", 0.0, 0.6667, 0.4897], ["Si", 0.0, 0.1667, 0.4897], ["C", 0.1667, 0.6667, 0.4759], ["C", 0.3333, 0.0, 0.4759], ["C", 0.1667, 0.1667, 0.4759], ["C", 0.3333, 0.5, 0.4759], ["C", 0.5, 0.8333, 0.4759], ["C", 0.5, 0.3333, 0.4759], ["C", 0.6667, 0.6667, 0.4759], ["C", 0.8333, 0.0, 0.4759], ["C", 0.6667, 0.1667, 0.4759], ["C", 0.8333, 0.5, 0.4759], ["C", 0.0, 0.8333, 0.4759], ["C", 0.0, 0.3333, 0.4759], ["Si", 0.1667, 0.6667, 0.4346], ["Si", 0.3333, 0.0, 0.4346], ["Si", 0.1667, 0.1667, 0.4346], ["Si", 0.3333, 0.5, 0.4346], ["Si", 0.5, 0.8333, 0.4346], ["Si", 0.5, 0.3333, 0.4346], ["Si", 0.6667, 0.6667, 0.4346], ["Si", 0.8333, 0.0, 0.4346], ["Si", 0.6667, 0.1667, 0.4346], ["Si", 0.8333, 0.5, 0.4346], ["Si", 0.0, 0.8333, 0.4346], ["Si", 0.0, 0.3333, 0.4346], ["C", 1.0, 0.5, 0.4209], ["C", 0.1667, 0.8333, 0.4209], ["C", 0.0, 0.0, 0.4209], ["C", 0.1667, 0.3333, 0.4209], ["C", 0.3333, 0.6667, 0.4209], ["C", 0.3333, 0.1667, 0.4209], ["C", 0.5, 0.5, 0.4209], ["C", 0.6667, 0.8333, 0.4209], ["C", 0.5, 1.0, 0.4209], ["C", 0.6667, 0.3333, 0.4209], ["C", 0.8333, 0.6667, 0.4209], ["C", 0.8333, 0.1667, 0.4209], ["Si", 1.0, 0.5, 0.3795], ["Si", 0.1667, 0.8333, 0.3795], ["Si", 0.0, 0.0, 0.3795], ["Si", 0.1667, 0.3333, 0.3795], ["Si", 0.3333, 0.6667, 0.3795], ["Si", 0.3333, 0.1667, 0.3795], ["Si", 0.5, 0.5, 0.3795], ["Si", 0.6667, 0.8333, 0.3795], ["Si", 0.5, 1.0, 0.3795], ["Si", 0.6667, 0.3333, 0.3795], ["Si", 0.8333, 0.6667, 0.3795], ["Si", 0.8333, 0.1667, 0.3795], ["C", 0.1667, 0.6667, 0.3657], ["C", 0.3333, 0.0, 0.3657], ["C", 0.1667, 0.1667, 0.3657], ["C", 0.3333, 0.5, 0.3657], ["C", 0.5, 0.8333, 0.3657], ["C", 0.5, 0.3333, 0.3657], ["C", 0.6667, 0.6667, 0.3657], ["C", 0.8333, 0.0, 0.3657], ["C", 0.6667, 0.1667, 0.3657], ["C", 0.8333, 0.5, 0.3657], ["C", 0.0, 0.8333, 0.3657], ["C", 0.0, 0.3333, 0.3657], ["H", 0.1667, 0.6667, 0.3422], ["H", 0.3333, 0.0, 0.3422], ["H", 0.1667, 0.1667, 0.3422], ["H", 0.3333, 0.5, 0.3422], ["H", 0.5, 0.8333, 0.3422], ["H", 0.5, 0.3333, 0.3422], ["H", 0.6667, 0.6667, 0.3422], ["H", 0.8333, 0.0, 0.3422], ["H", 0.6667, 0.1667, 0.3422], ["H", 0.8333, 0.5, 0.3422], ["H", 0.0, 0.8333, 0.3422], ["H", 0.0, 0.3333, 0.3422], ["Si", 0.9944, 0.4984, 0.999], ["Si", 0.1732, 0.8379, 0.9997], ["Si", 0.9966, 0.9986, 0.9999], ["Si", 0.1749, 0.3326, 0.9988], ["Si", 0.3299, 0.6639, 0.9997], ["Si", 0.3349, 0.1636, 0.003], ["Si", 0.5002, 0.5048, 0.002], ["Si", 0.6688, 0.8343, 0.0003], ["Si", 0.4965, 0.9959, 0.0014], ["Si", 0.6558, 0.3285, 0.9997], ["Si", 0.8354, 0.6603, 0.9984], ["Si", 0.8325, 0.1639, 0.9999], ["C", 0.1638, 0.6656, 0.0128], ["C", 0.334, 0.9987, 0.0162], ["C", 0.1656, 0.1632, 0.0134], ["C", 0.3319, 0.5007, 0.0147], ["C", 0.4989, 0.8295, 0.0134], ["C", 0.4973, 0.3353, 0.0152], ["C", 0.6718, 0.6682, 0.013], ["C", 0.8329, 0.9999, 0.0152], ["C", 0.6653, 0.1658, 0.0128], ["C", 0.8273, 0.4932, 0.0138], ["C", 0.0009, 0.8318, 0.0118], ["C", 0.0032, 0.3334, 0.0112], ["Si", 0.1659, 0.6664, 0.0545], ["Si", 0.3331, 0.9993, 0.0561], ["Si", 0.166, 0.166, 0.055], ["Si", 0.3324, 0.5, 0.0553], ["Si", 0.4997, 0.8323, 0.0549], ["Si", 0.4999, 0.334, 0.0557], ["Si", 0.6684, 0.6672, 0.0548], ["Si", 0.8332, 0.9999, 0.0555], ["Si", 0.6666, 0.1668, 0.0547], ["Si", 0.8316, 0.4984, 0.0548], ["Si", 0.0001, 0.8329, 0.0542], ["Si", 0.0011, 0.3336, 0.0541], ["C", 0.1667, 0.5, 0.0688], ["C", 0.3333, 0.8333, 0.0688], ["C", 0.1667, 1.0, 0.0688], ["C", 0.3333, 0.3333, 0.0688], ["C", 0.5, 0.6667, 0.0688], ["C", 0.5, 0.1667, 0.0688], ["C", 0.6667, 0.5, 0.0688], ["C", 0.8333, 0.8333, 0.0688], ["C", 0.6667, 1.0, 0.0688], ["C", 0.8333, 0.3333, 0.0688], ["C", 0.0, 0.6667, 0.0688], ["C", 0.0, 0.1667, 0.0688], ["Si", 0.1667, 0.5, 0.1102], ["Si", 0.3333, 0.8333, 0.1102], ["Si", 0.1667, 1.0, 0.1102], ["Si", 0.3333, 0.3333, 0.1102], ["Si", 0.5, 0.6667, 0.1102], ["Si", 0.5, 0.1667, 0.1102], ["Si", 0.6667, 0.5, 0.1102], ["Si", 0.8333, 0.8333, 0.1102], ["Si", 0.6667, 1.0, 0.1102], ["Si", 0.8333, 0.3333, 0.1102], ["Si", 0.0, 0.6667, 0.1102], ["Si", 0.0, 0.1667, 0.1102], ["C", 0.1667, 0.6667, 0.1241], ["C", 0.3333, 0.0, 0.1241], ["C", 0.1667, 0.1667, 0.1241], ["C", 0.3333, 0.5, 0.1241], ["C", 0.5, 0.8333, 0.1241], ["C", 0.5, 0.3333, 0.1241], ["C", 0.6667, 0.6667, 0.1241], ["C", 0.8333, 0.0, 0.1241], ["C", 0.6667, 0.1667, 0.1241], ["C", 0.8333, 0.5, 0.1241], ["C", 0.0, 0.8333, 0.1241], ["C", 0.0, 0.3333, 0.1241], ["Si", 0.1667, 0.6667, 0.1654], ["Si", 0.3333, 0.0, 0.1654], ["Si", 0.1667, 0.1667, 0.1654], ["Si", 0.3333, 0.5, 0.1654], ["Si", 0.5, 0.8333, 0.1654], ["Si", 0.5, 0.3333, 0.1654], ["Si", 0.6667, 0.6667, 0.1654], ["Si", 0.8333, 0.0, 0.1654], ["Si", 0.6667, 0.1667, 0.1654], ["Si", 0.8333, 0.5, 0.1654], ["Si", 0.0, 0.8333, 0.1654], ["Si", 0.0, 0.3333, 0.1654], ["C", 1.0, 0.5, 0.179], ["C", 0.1667, 0.8333, 0.179], ["C", 0.0, 0.0, 0.179], ["C", 0.1667, 0.3333, 0.179], ["C", 0.3333, 0.6667, 0.179], ["C", 0.3333, 0.1667, 0.179], ["C", 0.5, 0.5, 0.179], ["C", 0.6667, 0.8333, 0.179], ["C", 0.5, 1.0, 0.179], ["C", 0.6667, 0.3333, 0.179], ["C", 0.8333, 0.6667, 0.179], ["C", 0.8333, 0.1667, 0.179], ["Si", 1.0, 0.5, 0.2205], ["Si", 0.1667, 0.8333, 0.2205], ["Si", 0.0, 0.0, 0.2205], ["Si", 0.1667, 0.3333, 0.2205], ["Si", 0.3333, 0.6667, 0.2205], ["Si", 0.3333, 0.1667, 0.2205], ["Si", 0.5, 0.5, 0.2205], ["Si", 0.6667, 0.8333, 0.2205], ["Si", 0.5, 1.0, 0.2205], ["Si", 0.6667, 0.3333, 0.2205], ["Si", 0.8333, 0.6667, 0.2205], ["Si", 0.8333, 0.1667, 0.2205], ["C", 0.1667, 0.6667, 0.2343], ["C", 0.3333, 0.0, 0.2343], ["C", 0.1667, 0.1667, 0.2343], ["C", 0.3333, 0.5, 0.2343], ["C", 0.5, 0.8333, 0.2343], ["C", 0.5, 0.3333, 0.2343], ["C", 0.6667, 0.6667, 0.2343], ["C", 0.8333, 0.0, 0.2343], ["C", 0.6667, 0.1667, 0.2343], ["C", 0.8333, 0.5, 0.2343], ["C", 0.0, 0.8333, 0.2343], ["C", 0.0, 0.3333, 0.2343], ["H", 0.1667, 0.6667, 0.2577], ["H", 0.3333, 0.0, 0.2577], ["H", 0.1667, 0.1667, 0.2577], ["H", 0.3333, 0.5, 0.2577], ["H", 0.5, 0.8333, 0.2577], ["H", 0.5, 0.3333, 0.2577], ["H", 0.6667, 0.6667, 0.2577], ["H", 0.8333, 0.0, 0.2577], ["H", 0.6667, 0.1667, 0.2577], ["H", 0.8333, 0.5, 0.2577], ["H", 0.0, 0.8333, 0.2577], ["H", 0.0, 0.3333, 0.2577], ["O", 0.8576, 0.6671, 0.6356], ["O", 0.2998, 0.5058, 0.6824], ["O", 0.3409, 0.5138, 0.9199], ["O", 0.9139, 0.1062, 0.7829], ["O", 0.8274, 0.1407, 0.9643], ["O", 0.7624, 0.7809, 0.7096], ["B", 0.8928, 0.0633, 0.6497], ["O", 0.2552, 0.7199, 0.7801], ["O", 0.3601, 0.9781, 0.9222], ["O", 0.9744, 0.0018, 0.9643], ["B", 0.0222, 0.8467, 0.8791], ["O", 0.4452, 0.3607, 0.868], ["Si", 0.6741, 0.3191, 0.788], ["O", 0.0527, 0.7578, 0.8961], ["O", 0.3622, 0.5431, 0.7833], ["B", 0.4772, 0.8704, 0.7037], ["B", 0.4157, 0.8314, 0.6497], ["O", 0.8365, 0.1381, 0.6348], ["B", 0.2607, 0.5073, 0.8503], ["Si", 0.3343, 0.6573, 0.8006], ["Si", 0.9869, 0.2812, 0.866], ["O", 0.2663, 0.974, 0.6911], ["O", 0.4925, 0.998, 0.826], ["O", 0.9728, 0.0303, 0.729], ["O", 0.9393, 0.2538, 0.8321], ["O", 0.9813, 0.507, 0.6365], ["O", 0.1842, 0.345, 0.6353], ["O", 0.2535, 0.4535, 0.7328], ["O", 0.5092, 0.2211, 0.777], ["B", 0.8942, 0.5076, 0.7502], ["O", 0.2815, 0.8114, 0.8773], ["O", 0.9695, 0.4998, 0.9636], ["O", 0.3633, 0.1646, 0.6358], ["O", 0.5474, 0.0189, 0.8767], ["O", 0.2141, 0.3354, 0.9636], ["O", 0.681, 0.4039, 0.818], ["Si", 0.4223, 0.9085, 0.8981], ["B", 0.926, 0.0187, 0.8949], ["B", 0.4394, 0.2534, 0.7556], ["O", 0.4525, 0.9501, 0.7241], ["O", 0.2101, 0.8661, 0.9643], ["O", 0.0095, 0.9055, 0.6801], ["B", 0.0138, 0.797, 0.8234], ["O", 0.4726, 0.9854, 0.9661], ["Si", 0.8019, 0.4139, 0.8902], ["O", 0.8846, 0.322, 0.8855], ["O", 0.1157, 0.8441, 0.8019], ["O", 0.6885, 0.8547, 0.9646], ["B", 0.4775, 0.2693, 0.9527], ["Si", 0.3211, 0.6501, 0.9286], ["O", 0.7769, 0.4836, 0.6773], ["B", 0.6451, 0.7835, 0.7268], ["Si", 0.406, 0.5104, 0.7515], ["Si", 0.6874, 0.3118, 0.6701], ["O", 0.4457, 0.1518, 0.8548], ["O", 0.5698, 0.824, 0.7052], ["B", 0.8845, 0.5444, 0.9487], ["O", 0.4579, 0.7975, 0.9157], ["B", 0.4025, 0.2214, 0.6638], ["O", 0.9915, 0.6373, 0.7615], ["O", 0.0479, 0.8641, 0.85], ["B", 0.4964, 0.0579, 0.8521], ["Si", 0.8299, 0.1441, 0.8078], ["O", 0.6154, 0.3187, 0.9637], ["B", 0.5646, 0.9229, 0.82], ["Si", 0.3273, 0.9939, 0.7248], ["Si", 0.7598, 0.5513, 0.8371], ["Si", 0.1291, 0.864, 0.6724], ["Si", 0.8995, 0.9296, 0.7002], ["O", 0.7466, 0.2203, 0.7934], ["O", 0.4909, 0.7847, 0.8112], ["O", 0.9763, 0.0191, 0.6338], ["O", 0.4041, 0.5518, 0.8547], ["O", 0.3545, 0.7009, 0.6342], ["O", 0.1696, 0.8685, 0.6369], ["O", 0.6276, 0.3127, 0.8878], ["O", 0.0508, 0.6914, 0.6787], ["O", 0.0595, 0.3479, 0.6979], ["O", 0.227, 0.5714, 0.8281], ["B", 0.1642, 0.7324, 0.8954], ["O", 0.9623, 0.9138, 0.8941], ["O", 0.93, 0.4532, 0.7267], ["O", 0.8391, 0.496, 0.9213], ["O", 0.5463, 0.6412, 0.738], ["O", 0.8449, 0.6359, 0.9628], ["O", 0.6834, 0.3124, 0.6342], ["O", 0.1734, 0.6389, 0.9153], ["O", 0.838, 0.1742, 0.7348], ["O", 0.7078, 0.8932, 0.7504], ["O", 0.3588, 0.1627, 0.9675], ["O", 0.1541, 0.409, 0.8681], ["Si", 0.917, 0.5864, 0.6581], ["O", 0.4361, 0.3268, 0.9302], ["B", 0.4948, 0.4974, 0.8578], ["O", 0.9835, 0.1353, 0.8772], ["Si", 0.322, 0.4131, 0.658], ["O", 0.3783, 0.1588, 0.7328], ["O", 0.7789, 0.2501, 0.6857], ["O", 0.3307, 0.2852, 0.6752], ["O", 0.7591, 0.4324, 0.7621], ["O", 0.4942, 0.5186, 0.9668], ["Si", 0.8553, 0.0453, 0.7501], ["B", 0.2028, 0.4359, 0.7054], ["B", 0.3454, 0.948, 0.9515], ["O", 0.2006, 0.8897, 0.7469], ["O", 0.8487, 0.5297, 0.8636], ["O", 0.7117, 0.9926, 0.8227], ["O", 0.4691, 0.4937, 0.6369], ["O", 0.4319, 0.3754, 0.7565], ["O", 0.8289, 0.006, 0.9163], ["B", 0.5086, 0.277, 0.8707], ["O", 0.3927, 0.8298, 0.678], ["O", 0.3196, 0.6572, 0.964], ["Si", 0.1402, 0.7715, 0.7728], ["O", 0.8599, 0.0281, 0.6776], ["Si", 0.829, 0.9984, 0.951], ["Si", 0.9018, 0.3036, 0.7119], ["Si", 0.3643, 0.4181, 0.944], ["O", 0.4948, 0.9629, 0.6346], ["O", 0.6368, 0.5838, 0.8496], ["O", 0.5183, 0.2293, 0.6781], ["O", 0.877, 0.6849, 0.8178]]}, "definitions": "The barrier for holes is the channel's valence edge less the insulator's, and that for electrons is the insulator's conduction edge less the channel's. By our own rule, the glass's valence edge passes over one filled level for every 20 anions, which in oxides usually puts it 0.2 to 0.7 eV under the highest, and with nitrogen can put it further. Its conduction edge passes over up to as many empty levels that are spread over fewer than ten atoms.", "run_times": ["r²SCAN and HSE06 on the channel's crystal (8 atoms): 8 s on 16 vCPUs (Intel Xeon).", "melt, quench and vibrations of the glass with PET-MAD, 6 runs (121 atoms): 1,122 to 1,188 s each on 4 vCPUs (Intel Xeon).", "r²SCAN relaxation of the glass in the DFT code, 6 runs (121 atoms): 136 to 361 s each on 16 vCPUs (AMD EPYC, Intel Xeon).", "levels of the glass in the DFT code, once with HSE06 and twice with dielectric-dependent PBE0, 6 runs (121 atoms): 180 to 384 s each on 16 vCPUs (AMD EPYC, Intel Xeon).", "melt and quench of the insulator on the channel with PET-MAD, 10 runs (290 atoms): 1,179 to 2,809 s each on 16 vCPUs (AMD EPYC).", "r²SCAN relaxation of the stack in the DFT code, 10 runs (386 atoms): 188 to 384 s each on 16 vCPUs (AMD EPYC, Intel Xeon)."]}